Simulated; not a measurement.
{"formula": "Ta3Ge", "space_group": "I-4", "property": "dilute substitutional solute", "of": {"solute": "P"}, "method": {"name": "r²SCAN supercell, relaxed in a fixed cell and corrected for its strain", "program": "dft", "known_error": "In pure non-magnetic metals, plain r²SCAN missed 22 measured heats of solution by 0.13 eV on average and up to 0.5, 32 changes of volume by 0.6 Å³ and up to 3.8, with transition metals' the worst, and 18 bindings with a vacancy by 0.07 eV and up to 0.2, and all three heats at saturation were 0.3 to 0.7 eV too high; no compound was checked."}, "notes": ["One atom of P took the place of one of Ge or Ta in a supercell of 48 atoms that repeats every 10.4 Å, and the atoms were relaxed in the fixed cell. Each of four unlike sites was calculated.", "An element's sites are numbered in the order in which the structure lists them.", "The values leave out spin–orbit coupling.", "The remaining notes are on the crystal's structure and ground state.", "A real form can lie above another if it is made at high pressure or temperature. DFT can also misrank two forms, as r²SCAN puts rutile above anatase, and hcp Co above bcc."], "values": {"replaces": "Ge", "heat_of_solution_from_its_element_eV": -2.59, "chemical_potential_of_the_replaced_atom_for_that_heat_from_its_element_eV": -1.24, "heat_of_solution_at_saturation_eV": 0.09, "change_of_volume_Å3_per_solute_atom": -4.3}, "structure": {"cell": {"a": 10.354, "c": 5.157}, "sites": [["Ta", "8g", 0.0152, 0.1441, 0.2404], ["Ta", "8g", 0.084, 0.5986, 0.0205], ["Ta", "8g", 0.1893, 0.7151, 0.4903], ["Ge", "8g", 0.0271, 0.2093, 0.7366]], "relaxed_in": "r²SCAN", "starting_structure": "a calculated one from the Materials Project"}, "ground_state": {"method": "r²SCAN", "program": "dft", "energy_above_hull_meV_per_atom": 19, "magnetic_order": "none"}, "notes_on_the_results": {"notes": ["Its heat of solution on Ge is −2.59 eV, counted from black P (space group Cmce; measured enthalpies usually start from red P or else from white P, which lies higher), so dissolving it gives off heat. That is for the growth of the host that favours the solute most, with a chemical potential, counted from the element at 0 K, of −1.24 eV for Ge, in equilibrium with elemental Ta. The heat would be 0.49 eV on Ta2, 0.89 eV on Ta3 and 0.90 eV on Ta1, in the growth that favours each. So those differences needn't be site preferences. The P prefers the site of Ge to that of Ta2 by 3.17 eV where the host is grown poorest in Ge, and the site of Ge to that of Ta2 by 2.81 eV where it is poorest in Ta. At saturation the heat on Ge is 0.09 eV, with chemical potentials, counted from the elements at 0 K, of −2.40 eV for P and −0.97 eV for Ge, in equilibrium with solid Ta₃P from the Materials Project. The higher the heat at saturation, the less dissolves.", "With the P on Ge, relaxing moves the nearest atoms: 9 Ta by 0.05 Å inwards on average. The P ends 0.04 Å off the site, and as nearest neighbours has 9 Ta at 2.55 to 2.88 Å. By the cell's stress and the host's bulk modulus, each atom of P would shrink the crystal by 4.3 Å³, or 25% of a mean atom's volume. This state has no moments, and no run started with one on the solute.", "On Ta2 the P would change the volume by −0.8 Å³, ends 0.83 Å off the site, and has 6 Ta at 2.45 to 2.86 Å. On Ta3 it would change the volume by −1.0 Å³, ends 0.91 Å off the site, and has 6 Ta at 2.41 to 2.71 Å and 2 Ge at 2.80 to 2.88 Å. On Ta1 it would change the volume by +1.8 Å³, ends 0.99 Å off the site, and has 5 Ta at 2.44 to 2.81 Å and 2 Ge at 2.48 to 2.79 Å.", "No site between the atoms was calculated. Each cell was relaxed again after the P had been pushed 0.3 Å off its place, so that no symmetry could hold it. That gained no more than 0.02 eV. A lower form may still have been missed. Zero-point motion and the entropy of vibrations are left out.", "The remaining notes are on the crystal's structure and ground state.", "The crystal lies 19 meV per atom above another structure of this formula, one from the Materials Project in space group P4_2/n."]}, "run_times": {"this_property": ["Choice of a supercell: 2 s on 16 vCPUs (AMD EPYC).", "r²SCAN single point (16 atoms, 600 k-points): 93 s on 16 vCPUs (AMD EPYC).", "r²SCAN single point, 10 runs: from 71 s (16 atoms, 600 k-points) to 4.3 min (48 atoms, 200 k-points) on 16 vCPUs (AMD EPYC), summing to 25 min.", "r²SCAN relaxation in a fixed cell, 12 runs (48 atoms, 3×3×3 k-mesh): from 61 s (5 steps) to 2.6 min (13 steps) on 16 vCPUs (AMD EPYC), summing to 16 min.", "Together these used 11 vCPU-hours.", "Its runs, timed or not, include those on the perfect crystal, but not any shared ones behind its elements' energies and its competing phases."]}}